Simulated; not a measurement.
{"formula": "SrAg3Al3", "space_group": "P2_1/m", "property": "orbital make-up of the electronic states", "method": {"name": "r²SCAN, with Löwdin's projections of the states", "program": "our DFT code", "known_error": "In our tests on 61 crystals, our DFT code and VASP agreed within 0.05 eV on a centre and 1 point on a share nine times in ten, but another choice of orbitals often changes a share by 10 to 60% of itself, and typically moves a centre by 0.1 eV, or by 0.3 for an early metal's d and 0.7 for a metal's p."}, "notes": ["Our DFT code projects the states on free atoms' orbitals, made orthogonal by Löwdin's method, and our own script averages over energy, so counts and shares are approximate.", "A shell's centre is the mean energy of the middle 80% of its filled states, over all its element's atoms, and its marks are the means around their 10% and 90% points. Its count includes its share of the bonds, so a formally empty shell has one too.", "Energies are from the Fermi level, and states are counted down to −12 eV, or −17 for Al 3p. A shell may have gaps between its marks, so its centre is a mean and needn't be a level. Weight in a distant band can pull a mark far out, and the centre too.", "Densities of states are of both spins, and are converged to about 5%, except beside narrow peaks and in dips. Those at the Fermi level are averaged over about 0.1 eV, so beside a steep edge they take in its tail.", "The rest of the states lies in shells that aren't named, such as most elements' outer s, or in no orbital, as between the atoms. Most metals' empty p shells aren't projected on, so their neighbours' counts and shares take in part of that weight.", "The empty d shell of Sr is projected on for the shares, and not for the counts.", "The d shell of Sr is wide enough to take in part of the neighbours' states, so its weight at the Fermi level can be too high."], "values": {"filled_shells": {"Ag 4d": {"electrons_per_atom": 9.8, "centre_eV": -5.33, "lower_mark_eV": -6.4, "upper_mark_eV": -4.1}, "Al 3p": {"electrons_per_atom": 2.4, "centre_eV": -3.51, "lower_mark_eV": -7.5, "upper_mark_eV": -0.7}}, "states_at_the_fermi_level_per_eV_per_atom": 0.27, "mean_states_per_eV_per_atom_in_ranges_from_the_fermi_level": {"−1.5 to 0 eV": 0.37, "−0.3 to 0 eV": 0.3, "0 to 0.3 eV": 0.29, "0 to 1.5 eV": 0.34}, "shares_at_the_fermi_level_percent": {"Al 3p": 37, "Sr 4d": 27, "Ag 4d": 6, "the rest": 30}, "states_at_the_fermi_level_per_eV_per_atom_of_its_element": {"Sr 4d": 0.52, "Ag 4d": 0.04, "Al 3p": 0.23}}, "structure": {"cell": {"a": 7.147, "b": 4.652, "c": 8.654, "beta": 90.94}, "sites": [["Sr", "2e", 0.0814, 0.25, 0.1683], ["Ag", "2e", 0.2739, 0.25, 0.8179], ["Ag", "2e", 0.6287, 0.25, 0.0021], ["Ag", "2e", 0.9058, 0.25, 0.53], ["Al", "2e", 0.285, 0.25, 0.5051], ["Al", "2e", 0.6027, 0.25, 0.3201], ["Al", "2e", 0.6078, 0.25, 0.6859]], "relaxed_in": "r²SCAN", "starting_structure": "a calculated one from the Alexandria database"}, "ground_state": {"method": "r²SCAN", "program": "our DFT code", "energy_above_hull_meV_per_atom": 108, "magnetic_order": "none"}, "notes_on_the_results": {"notes": ["Within 1.5 eV of the Fermi level the density of states, per eV and atom and averaged over about 0.1 eV, is highest (0.44) at −0.90 eV. Within 1.5 eV of the Fermi level it is lowest (0.27) at the Fermi level."]}, "run_times": {"this_property": ["Our DFT code, r²SCAN single point with density of states, 2 runs (14 atoms, 160 k-points, 1,008-point k-mesh for the density of states): 75 s to 1.7 min each on 16 vCPUs (Intel Xeon).", "Of these, the runs added for the analysis of the shells (methods run: r²SCAN) used 27 vCPU-minutes.", "Of these, the runs added for the analysis of the Fermi level (methods run: r²SCAN) used 20 vCPU-minutes.", "A calculation may also rest on runs that weren't added for it."]}}